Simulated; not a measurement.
{"formula": "BeZnSi2P4", "space_group": "I-4", "property": "dielectric response", "method": {"name": "r²SCAN perturbation theory, at 0 K", "program": "dft", "known_error": "In our tests against measurements, in r²SCAN, electronic permittivities of main-group and closed-shell compounds were typically 4% too high (65 crystals), and static ones under 20 were 4% off (85, mostly measured at room temperature)."}, "notes": ["The indices and the reflectance, at normal incidence, hold well below the gap and above the vibrations, and the polarisability is by Clausius and Mossotti's relation. A single permittivity is a mean over directions, and the single index and the reflectance follow from the mean electronic permittivity. The principal indices are listed lowest first, and the birefringence is their spread.", "Tensors have x along a and y in the plane of a and b, and a Born tensor is that of the atom at its site's listed position, with a row for each direction of the field. An element's sites are numbered in the structure's order.", "The listed frequencies are harmonic, at Γ and transverse, with each degenerate set given once. Stability away from Γ wasn't calculated.", "The static permittivity is for a cell that keeps its shape, so it leaves out any part from a piezoelectric strain.", "The remaining notes are on the crystal's structure and ground state.", "The gap in r²SCAN is typically 20 to 30% too narrow, by our tests."], "caution": "Some of these results are doubtful; see the notes after them.", "values": {"static_permittivity": 10.6, "electronic_permittivity": 9.13, "ionic_permittivity": 1.44, "refractive_index": 3.02, "principal_refractive_indices": [3.012, 3.012, 3.042], "birefringence": 0.03, "reflectance_below_the_gap": 0.253, "electronic_polarisability_Å3_per_formula_unit": 24.8, "static_permittivity_tensor": [[10.5, 0, 0], [0, 10.5, 0], [0, 0, 10.8]], "electronic_permittivity_tensor": [[9.07, 0, 0], [0, 9.07, 0], [0, 0, 9.25]], "born_charges_e": [{"site": "Be", "mean": 1.28, "tensor": [[1.39, -0.09, 0], [0.09, 1.39, 0], [0, 0, 1.08]]}, {"site": "Zn", "mean": 1.45, "tensor": [[1.48, 0.11, 0], [-0.11, 1.48, 0], [0, 0, 1.39]]}, {"site": "Si1", "mean": 2.17, "tensor": [[2.14, 0.06, 0], [-0.06, 2.14, 0], [0, 0, 2.25]]}, {"site": "Si2", "mean": 2.07, "tensor": [[1.94, -0.28, 0], [0.28, 1.94, 0], [0, 0, 2.32]]}, {"site": "P", "mean": -1.75, "tensor": [[-1.81, -0.01, -0.05], [-0.11, -1.66, 0.05], [0.01, -0.02, -1.76]]}], "infrared_active_frequencies_cm-1": [142, 155, 226, 247, 314, 358, 457, 459, 481, 498, 534, 558], "permittivity_that_each_adds": [0.05, 0.0, 0.01, 0.05, 0.11, 0.15, 0.05, 0.05, 0.15, 0.11, 0.55, 0.16], "other_optical_frequencies_cm-1": [329, 345, 393], "highest_polar_longitudinal_frequency_cm-1": 575}, "structure": {"cell": {"a": 5.242, "c": 10.356}, "sites": [["Be", "2a", 0, 0, 0], ["Zn", "2c", 0, 0.5, 0.25], ["Si", "2b", 0, 0, 0.5], ["Si", "2d", 0, 0.5, 0.75], ["P", "8g", 0.2372, 0.2519, 0.8803]], "relaxed_in": "r²SCAN", "starting_structure": "a calculated one from the Open Quantum Materials Database"}, "ground_state": {"method": "r²SCAN", "program": "dft", "energy_above_hull_meV_per_atom": 10, "magnetic_order": "none"}, "notes_on_the_results": {"notes": ["The k-mesh may be coarse for the vibrations. It wasn't refined further, since a small error in their forces would change the static permittivity by under 4%.", "Of the 1.44 that the ions add to the mean permittivity, 0.55 comes from the vibration at 534 cm⁻¹ (kinetic energy 66% Be, 24% P and 10% Si), 0.16 from that at 558 cm⁻¹ (76% Be and 17% P) and 0.15 from that at 481 cm⁻¹ (47% Si, 38% P and 16% Be). The lowest vibration that adds 0.1 or more is at 314 cm⁻¹ (67% P and 21% Zn), and adds 0.11. The polar vibrations' mean frequency, weighted by what each adds and taken over inverse squares, is 441 cm⁻¹. That leaves out those under 247 cm⁻¹, which together add only 0.07.", "The lowest optical vibration's kinetic energy is 46% Zn, 36% P and 13% Si, and the highest one's 76% Be and 17% P."]}, "run_times": {"this_property": ["r²SCAN DFPT Γ-point phonons, permittivity and Born charges with their ground state (8 atoms, 5×5×5 k-mesh, further k-points of its own for the field's response): 15 s on 16 vCPUs (AMD EPYC)."]}}